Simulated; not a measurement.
{"formula": "TiCo", "space_group": "Pm-3m", "property": "the elastic constants, and the bulk, shear and Young's moduli", "method": {"name": "small strains, starting from the crystal as relaxed in r²SCAN", "program": "VASP 6.6.1", "run_in": "r²SCAN", "as_run": ["VASP strained the relaxed crystal, in r²SCAN."], "in_general": "The cell is strained slightly along each independent direction, its atoms are relaxed, and the elastic constants are read from the stresses, in the ground state's own method and magnetic order. The moduli are Hill's means for a dense polycrystal at 0 K. They say how a perfect crystal gives at first, and nothing of when it yields or breaks. Our DFT code, VASP or ABINIT gives the forces and stresses, and our own scripts fit the constants to them. Outside our DFT code they also relax the atoms, and they correct VASP's stress for its cutoff."}, "notes": ["VASP strained the relaxed crystal, in r²SCAN."], "structure": {"cell": {"a": 2.988}, "sites": [["Ti", "1a", 0, 0, 0], ["Co", "1b", 0.5, 0.5, 0.5]], "relaxed_in": "r²SCAN", "starting_structure": "a calculated one from the Materials Project"}, "values": {"bulk_modulus_in_GPa": 161, "shear_modulus_in_GPa": 91, "Young's_modulus_in_GPa": 230}, "notes_on_the_results": {"notes": ["Elastic constants in GPa (atoms relaxed under strains of about 2%): C₁₁ = 281, C₁₂ = 101, C₄₄ = 91.9.", "A polycrystal, by Hill's mean: bulk modulus 161 GPa, shear modulus 91.3 GPa, Young's modulus 230 GPa, Poisson's ratio 0.26."]}, "run_times": {"this_calculation": ["The learned potential PET-OMat, finite-difference Hessian to precondition DFT's relaxation, 3 runs (2 atoms): 1 s each on 4 vCPUs (AMD EPYC), summing to 3 s.", "VASP, r²SCAN relaxation in a fixed cell for the elastic constants, 2 runs (2 atoms, 27×27×27 k-mesh, spin-polarised, 1 step): 6.7 to 8.3 min each on 32 vCPUs (AMD EPYC).", "VASP, r²SCAN relaxation in a fixed cell for the elastic constants (2 atoms, 27×27×27 k-mesh, spin-polarised, 1 step): 3.4 min on 16 vCPUs (Intel Xeon).", "Together these used 8.9 vCPU-hours."]}}